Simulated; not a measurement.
{"formula": "Pb2TiO(SeO3)2ClF", "space_group": "P2_1", "property": "large polarons", "method": {"name": "r²SCAN, by Fröhlich's model and Feynman's solution of it, from the band masses, the Born charges and the vibrations at Γ", "program": "dft", "known_error": "In our tests on six simple semiconductors and halides, the electrons' coupling lay within 20% of the value that follows from measurements in five (listed by Devreese, arXiv:cond-mat/0004497) and was half of it in CuCl (whose measured phonon we took from memory), and holes, edges of d or f bands and compounds of Pb, Bi or Po weren't tested."}, "notes": ["Spin–orbit coupling is left out. Where an edge is made of the levels of Pb or Se, other than s levels, it can change that carrier's mass severalfold, and the other values change with the mass.", "Masses are in electron masses, at the polar phonons' energy from each band edge, and α is the Fröhlich coupling. The model leaves out short-range forces, which can trap a carrier whatever its α.", "Here k is in the reciprocal vectors of the cell that is given.", "The remaining notes are on the crystal's structure and ground state.", "The gap in r²SCAN is typically 20 to 30% too narrow, by our tests."], "structure": {"cell": {"a": 8.363, "b": 5.38, "c": 10.792, "beta": 111.65}, "sites": [["Pb", "2a", 0.1668, 0, 0.1889], ["Pb", "2a", 0.2944, 0.5405, 0.5033], ["Ti", "2a", 0.3492, 0.5441, 0.9555], ["Se", "2a", 0.125, 0.0386, 0.8073], ["Se", "2a", 0.4902, 0.5451, 0.278], ["Cl", "2a", 0.1238, 0.0624, 0.4465], ["O", "2a", 0.0886, 0.5904, 0.2651], ["O", "2a", 0.1228, 0.7686, 0.892], ["O", "2a", 0.1689, 0.2599, 0.9312], ["O", "2a", 0.3246, 0.6095, 0.1293], ["O", "2a", 0.4169, 0.2965, 0.337], ["O", "2a", 0.4414, 0.7715, 0.3701], ["O", "2a", 0.4714, 0.8382, 0.9637], ["F", "2a", 0.3241, 0.4824, 0.7772]], "relaxed_in": "r²SCAN", "starting_structure": "a measured one from the Crystallography Open Database"}, "values": {"electron_frohlich_coupling": 8.26, "electron_polaron_binding_meV": null, "electron_polaron_mass_m_e": null, "hole_frohlich_coupling": 6.6, "hole_polaron_binding_meV": null, "hole_polaron_mass_m_e": null, "mean_longitudinal_polar_phonon_meV": 44}, "ground_state": {"method": "r²SCAN", "program": "dft", "energy_above_hull_meV_per_atom": 0, "magnetic_order": "none"}, "notes_on_the_results": {"notes": ["ε∞ is 4.26 and ε₀ is 29.3, and 1/ε∞ − 1/ε₀, as a mean over directions, is 0.199. The longitudinal polar modes that screen most lie between 17 and 93 meV. One mean stands for them only roughly.", "Electrons, at Γ: the conductivity mass is 2.0, and α uses ⟨√m⟩² = 4.6. Summed over the polar modes, α is 8.26, and with a mean phonon of 42 meV the length √(ħ/2mω) is 4.5 Å. The polaron is bound by 422 meV, and its mass is 1200. With the band's anisotropy, the coupling is taken to add to the polaron's mass as α = 14.12 would in a round band. By direction and band, the masses run from about 0.73 to 38 or more, so one mass stands for them only roughly. The polaron's binding and mass count as no value, since so strongly coupled a carrier may well trap itself and hop, which a large polaron's model doesn't describe.", "Holes, at a point near k = (0, 0.28, 0.5): the conductivity mass is 3.0, and α uses ⟨√m⟩² = 3.2. Summed over the polar modes, α is 6.60, and with a mean phonon of 45 meV the length √(ħ/2mω) is 5.1 Å. The polaron is bound by 337 meV, and its mass is 50. The polaron's binding and mass count as no value, since so strongly coupled a carrier may well trap itself and hop, which a large polaron's model doesn't describe. Another valley at the zone-boundary point k = (0.5, 0, −0.5), 0.11 eV further from the gap, is left out."]}, "run_times": {"this_property": ["r²SCAN DFPT Γ-point phonons, permittivity and Born charges with their ground state (28 atoms, 36 k-points, further k-points of its own for the field's response): 1.8 min on 16 vCPUs (AMD EPYC).", "r²SCAN single point with band energies, 2 runs (28 atoms, 24 k-points): 74 s (bands at 105 k-points) and 1.9 min (bands at 197 k-points) on 16 vCPUs (Intel Xeon).", "r²SCAN single point with band energies, 4 runs (28 atoms, 24 k-points): from 16 s (bands at 1 k-point) to 43 s (bands at 5 k-points) on 4 vCPUs, summing to 1.8 min.", "Together these used 86 vCPU-minutes."]}}